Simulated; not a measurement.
{"formula": "V2Pd8Al", "space_group": "C2/m", "property": "orbital make-up of the electronic states", "method": {"name": "r²SCAN, with Löwdin's projections of the states", "program": "our DFT code", "known_error": "In our tests on 61 crystals, our DFT code and VASP agreed within 0.05 eV on a centre and 1 point on a share nine times in ten, but another choice of orbitals often changes a share by 10 to 60% of itself, and typically moves a centre by 0.1 eV, or by 0.3 for an early metal's d and 0.7 for a metal's p."}, "notes": ["Our DFT code projects the states on free atoms' orbitals, made orthogonal by Löwdin's method, and our own script averages over energy, so counts and shares are approximate.", "A shell's centre is the mean energy of the middle 80% of its filled states, over all its element's atoms, and its marks are the means around their 10% and 90% points. Its count includes its share of the bonds, so a formally empty shell has one too.", "Energies are from the Fermi level, and states are counted down to −12 eV, or −17 for V 3d and Al 3p. A shell may have gaps between its marks, so its centre is a mean and needn't be a level. Weight in a distant band can pull a mark far out, and the centre too.", "Densities of states are of both spins, and are converged to about 5%, except beside narrow peaks and in dips. Those at the Fermi level are averaged over about 0.1 eV, so beside a steep edge they take in its tail.", "The rest of the states lies in shells that aren't named, such as most elements' outer s, or in no orbital, as between the atoms. Most metals' empty p shells aren't projected on, so their neighbours' counts and shares take in part of that weight.", "The remaining notes are on the crystal's structure and ground state.", "A non-collinear magnetic order, of which none was calculated, may be lower.", "r²SCAN can give a metal moments that are too large, or that the real one lacks, and can choose the wrong order."], "values": {"filled_shells": {"V 3d": {"electrons_per_atom": 3.7, "centre_eV": -1.87, "lower_mark_eV": -4.7, "upper_mark_eV": -0.2}, "Pd 4d": {"electrons_per_atom": 9.3, "centre_eV": -3.15, "lower_mark_eV": -5.0, "upper_mark_eV": -1.2}, "Al 3p": {"electrons_per_atom": 2.1, "centre_eV": -3.8, "lower_mark_eV": -5.8, "upper_mark_eV": -0.8}}, "states_at_the_fermi_level_per_eV_per_atom": 0.74, "mean_states_per_eV_per_atom_in_ranges_from_the_fermi_level": {"−1.5 to 0 eV": 1.0, "−0.3 to 0 eV": 0.79, "0 to 0.3 eV": 0.71, "0 to 1.5 eV": 0.64}, "shares_at_the_fermi_level_percent": {"V 3d": 44, "Pd 4d": 39, "Al 3p": 4, "the rest": 14}, "states_at_the_fermi_level_per_eV_per_atom_of_its_element": {"V 3d": 1.78, "Pd 4d": 0.4, "Al 3p": 0.31}}, "structure": {"cell": {"a": 13.897, "b": 3.929, "c": 6.074, "beta": 104.47}, "sites": [["V", "4i", 0.2762, 0, 0.3545], ["Pd", "4i", 0.0963, 0, 0.458], ["Pd", "4i", 0.1787, 0, 0.9184], ["Pd", "4i", 0.3549, 0, 0.801], ["Pd", "4i", 0.4568, 0, 0.2621], ["Al", "2a", 0, 0, 0]], "relaxed_in": "r²SCAN", "starting_structure": "a calculated one from the Alexandria database"}, "ground_state": {"method": "r²SCAN", "program": "our DFT code", "energy_above_hull_meV_per_atom": 49, "magnetic_order": "antiferromagnetic"}, "notes_on_the_results": {"notes": ["Within 1.5 eV of the Fermi level the density of states, per eV and atom and averaged over about 0.1 eV, is highest (1.33) at the lower end of that range. Within 1.5 eV of the Fermi level it is lowest (0.57) at +0.65 eV."]}, "run_times": {"this_property": ["Our DFT code, r²SCAN single point with density of states (22 atoms, 6×6×6 k-mesh, 1,100-point k-mesh for the density of states, spin-polarised): 4.4 min on 16 vCPUs (AMD EPYC)."]}}